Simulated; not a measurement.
{"formula": "ZrCoIrIn", "space_group": "F-43m", "property": "Mössbauer parameters", "of": {"nucleus": "193Ir"}, "method": {"name": "r²SCAN", "program": "dft", "known_error": "These runs use the DFT code's usual PAW data, as the ground state did."}, "notes": ["The hyperfine field rests on the calculated magnetic order, leaves out its orbital and dipolar parts, which can be as large, and isn't given as a value. It has hardly been tested at this nucleus, and may be several times off.", "Spin–orbit coupling is left out, which can move the gradients at and beside Ir and In. In our tests it moved some heavy elements' by next to nothing, and Bi's in Bi₂Se₃ by over half.", "The gradients are those of the magnetic state, whose order, uneven filling of the orbitals or slight distortion can give a site a gradient or an asymmetry that the structure's symmetry forbids.", "The remaining notes are on the crystal's structure and ground state.", "r²SCAN can give a metal moments that are too large, or that the real one lacks, and can choose the wrong order."], "structure": {"cell": {"a": 6.424}, "sites": [["Zr", "4a", 0, 0, 0], ["Co", "4c", 0.25, 0.25, 0.25], ["Ir", "4d", 0.75, 0.75, 0.75], ["In", "4b", 0.5, 0.5, 0.5]], "relaxed_in": "r²SCAN", "starting_structure": "a calculated one from the Open Quantum Materials Database"}, "values": {"sites": {"Ir": {"isomer_shift_mm_per_s": 0.54, "quadrupole_splitting_mm_per_s": -0.11, "Vzz_1e21_V_per_m2": -0.68, "asymmetry": 0, "Vzz_axis": "along ⟨100⟩", "contact_hyperfine_field_T": null}}}, "ground_state": {"method": "r²SCAN", "program": "dft", "energy_above_hull_meV_per_atom": 0, "magnetic_order": "antiferromagnetic"}, "notes_on_the_results": {"notes": ["The parameters are for atoms at rest. Velocities are for the γ ray of 73 keV. The splitting has the sign of eQVzz, for the ground level's tabulated quadrupole moment Q of +751 mb (Stone, IAEA, INDC(NDS)-0833, 2021).", "At Ir, a coarser mesh of k-points changes the quadrupole splitting by 0.01 mm/s.", "At Ir the calculation gives a contact hyperfine field of size 21.2 T.", "By Löwdin's projections in the DFT code, Ir's d orbitals hold 8.11 electrons, and dxy + dx²−y² − (dxz + dyz)/2 − dz² is −0.01, with z along the axis of Vzz. These counts move charge from anions to cations, so they compare only between sites with like neighbours, and to about 0.03 electron. A positive imbalance makes Vzz more positive, but uneven p orbitals, which aren't counted, often outweigh it.", "The isomer shift is against Ir metal, from the density at the nucleus by a straight line that is fitted to the measured shifts of 7 sites. So few sites make the known error itself unsure, and five of them are complex ions, which we calculated in salts of our own choice.", "The structure's symmetry would allow no gradient at Ir, but the magnetic order, or a distortion too slight to be shown, breaks that symmetry."]}, "run_times": {"this_property": ["r²SCAN single point with electric field gradients (8 atoms, 2,916 k-points, spin-polarised): 93 s on 16 vCPUs (Intel Xeon).", "r²SCAN single point with electric field gradients on a coarser k-mesh as a check (8 atoms, 1,372 k-points, spin-polarised): 2.6 min on 4 vCPUs (Intel Xeon).", "r²SCAN single point (8 atoms, 640 k-points, spin-polarised): 2.1 min on 4 vCPUs (AMD EPYC).", "Together these used 44 vCPU-minutes."]}}